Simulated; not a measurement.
{"formula": "Rb3CuGe4", "space_group": "Pmmn", "property": "refractive index and optical absorption", "method": {"name": "r²SCAN by independent particles, moved to HSE06's gap, without excitons, local fields, phonons or spin–orbit coupling", "program": "dft", "known_error": "In our tests on 54 crystals with direct gaps over 1.2 eV, it missed the refractive index measured below the gap by 3% on average, while Abbe numbers were about a quarter too high, and absorption near the edge was often only half the measured."}, "notes": ["The onsets share the error of HSE06's gap. In our tests on 80 compounds of Cu or Ag, HSE06 missed the measured gap by 0.35 eV on average, and was usually too narrow.", "Coordinates of k are in the reciprocal axes of the conventional cell.", "The remaining notes are on the crystal's structure and ground state.", "In an intermetallic compound, boride, carbide or silicide of a transition metal, the gap in r²SCAN can be too wide as well as too narrow."], "structure": {"origin_choice": 2, "cell": {"a": 6.934, "b": 12.561, "c": 5.884}, "sites": [["Rb", "2a", 0.25, 0.25, 0.0596], ["Rb", "4e", 0.25, 0.0145, 0.6607], ["Cu", "2b", 0.25, 0.75, 0.8078], ["Ge", "4e", 0.25, 0.6441, 0.1608], ["Ge", "4f", 0.5589, 0.25, 0.547]], "relaxed_in": "r²SCAN", "starting_structure": "a calculated one from the Alexandria database"}, "values": {"refractive_index_at_long_wavelengths": 2.86, "electronic_permittivity": 8.27, "refractive_index_at_589_nm": 3.59, "refractive_index_at_589_nm_by_polarisation": {"along a": 3.33, "along b": 3.11, "along c": 4.34}, "birefringence_at_long_wavelengths": 0.707, "birefringence_at_589_nm": 1.235, "abbe_number": null, "onset_of_direct_absorption_at_1_per_μm_eV": 1.68, "onset_above_band_gap_eV": 0.27, "onset_of_direct_absorption_at_10_per_μm_eV": 1.83, "direct_absorption_at_589_nm_per_μm": 16, "efficiency_of_an_ideal_solar_cell_0.5_μm_thick_by_direct_absorption_percent": 23.3}, "ground_state": {"method": "r²SCAN", "program": "dft", "energy_above_hull_meV_per_atom": 0, "magnetic_order": "none"}, "notes_on_the_results": {"notes": ["Every transition is moved up by 0.37 eV, which makes the least direct gap 1.68 eV, as in HSE06. The band gap in HSE06 is 1.41 eV, and without phonons nothing is absorbed between the two.", "The transition across r²SCAN's least direct gap, at a point near k = (0.39, 0.46, 0), is allowed: its Kane energy 2|p|²/m is 1.91 eV, as a mean over polarisations (0.26 along a, 0.01 along b and 5.5 along c). Several states lie at each end, and the Kane energy is summed over those at one end.", "Some polarisation reaches 1 per μm at 1.68 eV, and at 1.80 eV all of them do, a spread of 0.11 eV. By axis, it is first reached at 1.73 eV along a, 1.80 eV along b and 1.68 eV along c.", "Up to 9 eV, the mean ε₂, smoothed by 0.1 eV, has peaks of 7.8 at 2.3 eV and 12 at 3.9 eV.", "Light of 589 nm lies above the direct gap, so the index there is the real part of a complex one, which we haven't tested and which can change fast with the wavelength. The mean index doesn't rise from 656 nm to 486, where it is 3.61 and 3.20, so it has no Abbe number.", "The mean indices, the absorption, its onsets and the efficiency are from n and k averaged over the three principal polarisations, whose permittivities are the eigenvalues of the complex tensor. The electronic permittivity is the mean of those eigenvalues in the static limit, and so needn't be the mean index squared. At 589 nm the three polarisations have indices of 3.11, 3.33 and 4.34, and coefficients 4πk/λ of 3.1, 2.6 and 42 per μm. Where the polarisations differ much, a real film or powder can be far from their mean, depending on its grains' size and orientation.", "Sunlight (AM1.5G) offers 32.4 mA/cm² above the band gap of 1.41 eV, of which a film 500 nm thick on a mirror, with no reflection at its front, absorbs 22.9 by direct transitions. With only the radiative loss of a perfect absorber with that gap, a film's efficiency would be 23.3%."]}, "run_times": {"this_property": ["HSE06 single point with band energies (16 atoms, 32 k-points, bands at 3 k-points): 40 s on 32 vCPUs (Intel Xeon).", "r²SCAN single point with independent-particle optics (16 atoms, 36 k-points, 18-point k-mesh for the optics, 191 bands, k·p interpolation between the k-points): 2.5 min on 4 vCPUs (Intel Xeon).", "r²SCAN single point with independent-particle optics (16 atoms, 36 k-points, 1 k-point for the optics, 27 empty bands): 56 s on 4 vCPUs (Intel Xeon).", "Together these used 35 vCPU-minutes."]}}